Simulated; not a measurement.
{"formula": "Y2PtSi2", "space_group": "P4/mbm", "property": "Bader charges", "method": {"name": "r²SCAN, with Bader's analysis of the density", "program": "our DFT code", "known_error": "In our tests on over 100 crystals, our DFT code's and VASP's mean charges of an element differed by 0.01 e in the median, and by about 0.3 e at most, in perchlorates, where our DFT code's match a calculation with all the electrons."}, "notes": ["A Bader charge is not an oxidation state: in a salt it's usually smaller, and in an alloy it also counts how the atoms share the space.", "Our own script averages the atoms' charges, and gives any maximum of the density on a bond between two like atoms of a non-metal or metalloid to those atoms.", "Electrons between the atoms, as in an electride, count as an atom's unless the density has a maximum there.", "The values leave out spin–orbit coupling."], "caution": "The crystal's structure or ground state is in some doubt; see the notes after the results.", "structure": {"cell": {"a": 6.48, "c": 4.561}, "sites": [["Y", "4g", 0.1739, 0.6739, 0], ["Pt", "2b", 0, 0, 0.5], ["Si", "4h", 0.3657, 0.8657, 0.5]], "relaxed_in": "r²SCAN", "starting_structure": "a calculated one from the Open Quantum Materials Database"}, "values": {"mean_charges_e": {"Y": 1.51, "Pt": -1.77, "Si": -0.62}, "mean_basin_volumes_Å3": {"Y": 15.5, "Pt": 27.2, "Si": 18.8}}, "ground_state": {"method": "r²SCAN", "program": "our DFT code", "energy_above_hull_meV_per_atom": 58, "magnetic_order": "none"}, "notes_on_the_results": {"notes": ["The remaining notes are on the crystal's structure and ground state.", "Another structure of this formula, one from OQMD in space group C2/m, lies 43 meV per atom below the crystal."]}, "run_times": {"this_property": ["Our DFT code, r²SCAN single point with Bader charges (10 atoms, 448 k-points): 35 s on 4 vCPUs (Intel Xeon)."]}}